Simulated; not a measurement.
{"formula": "C16H15Br3S2", "space_group": "P-1", "property": "orbital make-up of the electronic states", "method": {"name": "r²SCAN+rVV10, with Löwdin's projections of the states", "program": "our DFT code", "known_error": "In our tests on 61 crystals, our DFT code and VASP agreed within 0.05 eV on a centre and 1 point on a share nine times in ten, but another choice of orbitals often changes a share by 10 to 60% of itself, and typically moves a centre by 0.1 eV, or by 0.3 for an early metal's d and 0.7 for a metal's p."}, "notes": ["Our DFT code projects the states on free atoms' orbitals, made orthogonal by Löwdin's method, and our own script averages over energy, so counts and shares are approximate.", "A shell's centre is the mean energy of the middle 80% of its filled states, over all its element's atoms, and its marks are the means around their 10% and 90% points. Its count includes its share of the bonds, so a formally empty shell has one too.", "Energies are from the valence-band top, and states are counted down to −12 eV, or −17 for C 2p, S 3p and Br 4p. A shell may have gaps between its marks, so its centre is a mean and needn't be a level. Weight in a distant band can pull a mark far out, and the centre too.", "The shares of the highest filled and the lowest empty state are means over any states that are degenerate with them. Those within 0.3 eV can differ, since a flatter band nearby can outweigh that state.", "The rest of the states lies in shells that aren't named, such as most elements' outer s, or in no orbital, as between the atoms.", "These states are calculated without spin–orbit coupling, which would split Br 4p.", "The remaining notes are on the crystal's structure and ground state.", "In a crystal of molecules, the gap in r²SCAN+rVV10 was typically 35 to 45% narrower than by G₀W₀ in our tests."], "values": {"filled_shells": {"C 2p": {"electrons_per_atom": 3.1, "centre_eV": null, "lower_mark_eV": null, "upper_mark_eV": -2.1}, "H 1s": {"electrons_per_atom": 0.7, "centre_eV": -5.36, "lower_mark_eV": -10.0, "upper_mark_eV": -3.2}, "S 3p": {"electrons_per_atom": 3.9, "centre_eV": -4.23, "lower_mark_eV": null, "upper_mark_eV": -1.1}, "Br 4p": {"electrons_per_atom": 5.0, "centre_eV": -3.49, "lower_mark_eV": -6.9, "upper_mark_eV": -1.9}}, "shares_within_0.3_eV_of_the_valence_band_top_percent": {"C 2p": 73, "Br 4p": 13, "S 3p": 12, "H 1s": 1, "the rest": 2}, "shares_within_0.3_eV_of_the_conduction_band_bottom_percent": {"C 2p": 77, "S 3p": 10, "Br 4p": 4, "H 1s": 2, "the rest": 6}, "shares_of_the_highest_filled_state_percent": {"C 2p": 71, "S 3p": 15, "Br 4p": 11, "H 1s": 1, "the rest": 1}, "shares_of_the_lowest_empty_state_percent": {"C 2p": 76, "S 3p": 11, "Br 4p": 3, "H 1s": 2, "the rest": 7}}, "structure": {"cell": {"a": 7.705, "b": 10.519, "c": 10.696, "alpha": 91.45, "beta": 105.47, "gamma": 90.57}, "sites": [["C", "2i", 0.026, 0.4785, 0.2591], ["C", "2i", 0.053, 0.7276, 0.8695], ["C", "2i", 0.0615, 0.6869, 0.3458], ["C", "2i", 0.0493, 0.2949, 0.775], ["C", "2i", 0.0502, 0.3468, 0.2492], ["C", "2i", 0.1094, 0.5566, 0.3682], ["C", "2i", 0.1678, 0.2892, 0.3533], ["C", "2i", 0.2336, 0.7799, 0.8564], ["C", "2i", 0.2164, 0.1518, 0.3482], ["C", "2i", 0.2252, 0.4974, 0.4755], ["C", "2i", 0.2512, 0.3656, 0.4629], ["C", "2i", 0.3372, 0.853, 0.9782], ["C", "2i", 0.3262, 0.5494, 0.5981], ["C", "2i", 0.3732, 0.1333, 0.2865], ["C", "2i", 0.4247, 0.4594, 0.6732], ["C", "2i", 0.4385, -0.0028, 0.2946], ["H", "2i", 0.027, 0.1935, 0.1093], ["H", "2i", 0.0785, 0.6675, 0.9545], ["H", "2i", 0.1007, 0.0935, 0.295], ["H", "2i", 0.209, 0.8406, 0.7718], ["H", "2i", 0.2567, 0.9297, 1.0038], ["H", "2i", 0.2545, 0.1154, 0.4467], ["H", "2i", 0.3146, 0.7008, 0.8366], ["H", "2i", 0.3245, 0.6475, 0.6291], ["H", "2i", 0.3733, 0.7908, 0.0611], ["H", "2i", 0.3315, 0.1627, 0.1853], ["H", "2i", 0.3295, 0.93, 0.2493], ["H", "2i", 0.4617, 0.8948, 0.966], ["H", "2i", 0.4536, 1.0161, 0.7529], ["H", "2i", 0.4898, 0.9706, 0.3957], ["H", "2i", 0.4837, 0.1979, 0.3361], ["S", "2i", 0.104, 0.434, 0.866], ["S", "2i", 0.401, 0.3092, 0.6014], ["Br", "2i", 0.1352, 0.823, 0.4662], ["Br", "2i", 0.1445, 0.1424, 0.8455], ["Br", "2i", 0.4241, 0.5144, 0.1593]], "relaxed_in": "r²SCAN+rVV10", "starting_structure": "a measured one from the Crystallography Open Database"}, "ground_state": {"method": "r²SCAN+rVV10", "program": "our DFT code", "energy_above_hull_meV_per_atom": 137, "magnetic_order": "none"}, "notes_on_the_results": {"notes": ["Part of C 2p lies far down, among the s bands, which pull its lower mark down to −12.3 eV, and can pull its centre too, which comes out at −5.85 eV, so neither is given as a value.", "Part of S 3p lies far down, among the s bands, which pull its lower mark down to −8.8 eV, so that isn't given as a value.", "The remaining notes are on the crystal's structure and ground state.", "Its volume ends 6% smaller than in the measured structure from which it began. The calculation leaves out thermal and zero-point expansion."]}, "run_times": {"this_property": ["Our DFT code, r²SCAN+rVV10 single point with density of states (72 atoms, 36 k-points, 288-point k-mesh for the density of states): 4.9 min on 16 vCPUs (Intel Xeon)."]}}